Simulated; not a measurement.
{"formula": "(H3O)(H2)Cl·2H2O", "space_group": "Cc", "property": "effective masses", "method": {"name": "r²SCAN+rVV10 without spin–orbit coupling or phonons, as the bare bands' conductivity masses, averaged over each edge's carriers at 300 K", "program": "The DFT code and BoltzTraP2 26.3.1"}, "notes": ["A carrier's mass is the harmonic mean over directions.", "The distance to the next band is the least at one k-point, among the states within 0.1 eV of the edge.", "Coordinates of k are in the reciprocal axes of the conventional cell.", "The remaining notes are on the crystal's structure and ground state.", "In a crystal of molecules, the gap in r²SCAN+rVV10 was typically 35 to 45% narrower than by G₀W₀ in our tests."], "caution": "Some of these results are doubtful; see the notes after them.", "structure": {"cell": {"a": 8.967, "b": 9.112, "c": 6.434, "beta": 105.22}, "sites": [["O", "4a", 0, 0.0455, 0], ["O", "4a", 0.0787, 0.2883, 0.1939], ["O", "4a", 0.2391, 0.4467, 0.9612], ["H", "4a", 0.0308, 0.1429, 0.0807], ["H", "4a", 0.1332, 0.2711, 0.346], ["H", "4a", 0.0807, 0.0301, 0.5618], ["H", "4a", 0.1925, 0.4079, 1.0717], ["H", "4a", 0.2299, 0.3651, 0.8586], ["H", "4a", 0.3804, 0.1213, 0.237], ["H", "4a", 0.4246, 0.1813, 0.2013], ["H", "4a", 0.4778, 0.1705, 0.6952], ["H", "4a", 0.3892, 0.5053, 1.0028], ["Cl", "4a", 0.2333, 0.1853, 0.656]], "relaxed_in": "r²SCAN+rVV10", "starting_structure": "a calculated one from the Alexandria database"}, "values": {"electron_mass_mₑ": 1.1, "electron_masses_by_direction_mₑ": {"at 21° from [101]": 0.89, "along b": 1.2, "at 2° from [10−1]": 1.3}, "electron_density_of_states_mass_mₑ": 1.1, "effective_density_of_conduction_states_at_300_K_per_cm3": 2.9e+19, "conduction_bottom_at": "Γ", "distance_to_the_next_conduction_band_eV": 1.63, "hole_mass_mₑ": 17, "hole_masses_by_direction_mₑ": {"along b": 13, "normal to the bc plane": 17, "along c": 23}, "hole_density_of_states_mass_mₑ": 20, "effective_density_of_valence_states_at_300_K_per_cm3": 2.2e+21, "valence_top_at": "zone-boundary point k = (0, 1, 0)", "distance_to_the_next_valence_band_eV": 0.0}, "ground_state": {"method": "r²SCAN+rVV10", "program": "dft", "energy_above_hull_meV_per_atom": 10, "magnetic_order": "none"}, "notes_on_the_results": {"notes": ["The remaining notes are on the crystal's structure and ground state.", "The crystal's relaxation moved far from the starting structure."], "on_the_method": {"known_error": "We have no test on crystals of molecules or on bands as narrow as its holes', whose masses depend strongly on the functional, and whose real carriers often hop as small polarons."}}, "run_times": {"this_property": ["r²SCAN+rVV10 single point with band energies, 5 runs (26 atoms, 45 k-points): from 12 s (bands at 72 k-points) to 41 s (bands at 302 k-points) on 16 vCPUs, summing to 1.8 min.", "r²SCAN+rVV10 single point with band energies (26 atoms, 45 k-points, bands at 1 k-point): 19 s on 4 vCPUs (Intel Xeon).", "BoltzTraP2, band interpolation and Boltzmann transport (26 atoms, 7 bands, 466 irreducible k-points): 8 s on 4 vCPUs (AMD EPYC).", "Together these used 31 vCPU-minutes."]}}